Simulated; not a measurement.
{"material": "amorphous Ba₀.₇Sc₀.₃O₁.₁₅ on 4H-SiC", "family": "amorphous insulators on GaN and silicon carbide", "design": {"channel": "4H-SiC", "host": "Ba", "guest": "Sc", "share": 0.3, "nitrogen": 0}, "what": "one periodic stack of amorphous Ba₀.₇Sc₀.₃O₁.₁₅ and 4H-SiC(0001), with two interfaces", "formula": "Ba28Sc12C120H24O58Si120", "method": "Quenched from the melt with the learned potential PET-MAD, and partly relaxed in r²SCAN with the channel's inner planes held. The barriers use this stack's line-up, HSE06 edges for the channel, and dielectric-dependent PBE0 edges for the vibrating glass. The channel is two mirrored halves, whose backs are capped with hydrogen and face each other across a gap.", "check_against_measurements": {"summary": "Barriers for holes were compared with 18 photoemission values from three groups, mostly of simple oxides on GaN. A change of insulator within one group's values was 0.63 eV off, against 1.03 eV for predicting no change, but among the metal oxides alone it was hardly better than predicting no change. Barriers for electrons failed the same check (1.6 eV off, no better than no change), and oxynitrides, the interface's own dipole and the other properties are unchecked.", "properties": {"barrier for holes": {"bar": "missed, with an error in a change of 0.63 eV, where 0.5 was allowed and predicting no change gives 1.03", "least_change_taken_as_resolved": "0.65 eV"}}, "failed": {"barrier for electrons": "an error in a change of 1.63 eV, against a bar of 0.50 and 1.60 for predicting no change"}}, "known_limit": "Against 12 measured cases on GaN and SiC, ten of this method's conduction edges were within about 0.8 eV, as often high as low. MgO's was about 3 eV too low, and that of an oxide of Al and Ti 1.5 eV too high. So a change in the barrier for electrons between insulators was no better than predicting none.", "caveats": ["By our own rule, a cell is partly crystallised if its cations' strongest Bragg peak is over half a perfect crystal's. Glassy ones have 0.15 to 0.4 of it, and some lie between.", "The hybrid's gaps of these glasses can miss those of real films by about 2 eV either way. Silica's is 9.9 eV against a measured 8.9 (Afanas'ev and Stesmans, 2000), and MgO's barriers on GaN are 2.3 eV for holes and 0.1 for electrons, against a measured 1.2 and 2.8 (Supardan and colleagues, 2019)."], "quench_ps": 13.8, "partly_crystallised": false, "strongest_bragg_peak_of_the_cations": 0.314, "barriers_ev": {"electrons": -0.183, "holes": 1.504}, "r2scan_gap_at_one_k_point_ev": 1.348, "largest_force_left_ev_angstrom": 0.231, "structure_from_learned_potential": {"lattice_angstrom": [[9.228, 5.328, 0.0], [-9.228, 5.328, 0.0], [0.0, 0.0, 50.773]], "sites_fractional": [["Si", 0.9983, 0.5034, 0.5404], ["Si", 0.1645, 0.8342, 0.5417], ["Si", 0.0007, 0.0009, 0.5309], ["Si", 0.1651, 0.3349, 0.5411], ["Si", 0.3324, 0.6688, 0.5405], ["Si", 0.3327, 0.1645, 0.5415], ["Si", 0.4971, 0.4997, 0.54], ["Si", 0.6643, 0.8332, 0.5409], ["Si", 0.5036, 0.0032, 0.5413], ["Si", 0.6675, 0.3385, 0.5394], ["Si", 0.8296, 0.6736, 0.5413], ["Si", 0.8352, 0.1709, 0.5401], ["C", 0.1656, 0.6689, 0.5279], ["C", 0.3335, 0.9998, 0.5286], ["C", 0.1685, 0.1697, 0.5279], ["C", 0.3308, 0.5003, 0.5278], ["C", 0.4999, 0.8354, 0.5281], ["C", 0.4977, 0.3321, 0.5277], ["C", 0.6636, 0.6677, 0.5275], ["C", 0.8326, 0.0015, 0.5274], ["C", 0.6685, 0.1704, 0.5277], ["C", 0.8331, 0.5061, 0.5282], ["C", 0.9994, 0.8332, 0.5268], ["C", 0.0003, 0.3361, 0.5277], ["Si", 0.1669, 0.6672, 0.4907], ["Si", 0.3339, 0.9998, 0.491], ["Si", 0.1684, 0.1685, 0.4896], ["Si", 0.3327, 0.5005, 0.4906], ["Si", 0.4993, 0.8331, 0.4907], ["Si", 0.4998, 0.3328, 0.4905], ["Si", 0.6656, 0.6663, 0.4905], ["Si", 0.832, 1.0, 0.4894], ["Si", 0.6667, 0.1676, 0.4905], ["Si", 0.8331, 0.5011, 0.4906], ["Si", 0.9999, 0.8319, 0.4894], ["Si", 0.0003, 0.3346, 0.4905], ["C", 0.1667, 0.5, 0.4779], ["C", 0.3333, 0.8333, 0.4779], ["C", 0.1667, 1.0, 0.4779], ["C", 0.3333, 0.3333, 0.4779], ["C", 0.5, 0.6667, 0.4779], ["C", 0.5, 0.1667, 0.4779], ["C", 0.6667, 0.5, 0.4779], ["C", 0.8333, 0.8333, 0.4779], ["C", 0.6667, 1.0, 0.4779], ["C", 0.8333, 0.3333, 0.4779], ["C", 0.0, 0.6667, 0.4779], ["C", 0.0, 0.1667, 0.4779], ["Si", 0.1667, 0.5, 0.4406], ["Si", 0.3333, 0.8333, 0.4406], ["Si", 0.1667, 1.0, 0.4406], ["Si", 0.3333, 0.3333, 0.4406], ["Si", 0.5, 0.6667, 0.4406], ["Si", 0.5, 0.1667, 0.4406], ["Si", 0.6667, 0.5, 0.4406], ["Si", 0.8333, 0.8333, 0.4406], ["Si", 0.6667, 1.0, 0.4406], ["Si", 0.8333, 0.3333, 0.4406], ["Si", 0.0, 0.6667, 0.4406], ["Si", 0.0, 0.1667, 0.4406], ["C", 0.1667, 0.6667, 0.4281], ["C", 0.3333, 0.0, 0.4281], ["C", 0.1667, 0.1667, 0.4281], ["C", 0.3333, 0.5, 0.4281], ["C", 0.5, 0.8333, 0.4281], ["C", 0.5, 0.3333, 0.4281], ["C", 0.6667, 0.6667, 0.4281], ["C", 0.8333, 0.0, 0.4281], ["C", 0.6667, 0.1667, 0.4281], ["C", 0.8333, 0.5, 0.4281], ["C", 0.0, 0.8333, 0.4281], ["C", 0.0, 0.3333, 0.4281], ["Si", 0.1667, 0.6667, 0.391], ["Si", 0.3333, 0.0, 0.391], ["Si", 0.1667, 0.1667, 0.391], ["Si", 0.3333, 0.5, 0.391], ["Si", 0.5, 0.8333, 0.391], ["Si", 0.5, 0.3333, 0.391], ["Si", 0.6667, 0.6667, 0.391], ["Si", 0.8333, 0.0, 0.391], ["Si", 0.6667, 0.1667, 0.391], ["Si", 0.8333, 0.5, 0.391], ["Si", 0.0, 0.8333, 0.391], ["Si", 0.0, 0.3333, 0.391], ["C", 1.0, 0.5, 0.3787], ["C", 0.1667, 0.8333, 0.3787], ["C", 0.0, 0.0, 0.3787], ["C", 0.1667, 0.3333, 0.3787], ["C", 0.3333, 0.6667, 0.3787], ["C", 0.3333, 0.1667, 0.3787], ["C", 0.5, 0.5, 0.3787], ["C", 0.6667, 0.8333, 0.3787], ["C", 0.5, 1.0, 0.3787], ["C", 0.6667, 0.3333, 0.3787], ["C", 0.8333, 0.6667, 0.3787], ["C", 0.8333, 0.1667, 0.3787], ["Si", 1.0, 0.5, 0.3414], ["Si", 0.1667, 0.8333, 0.3414], ["Si", 0.0, 0.0, 0.3414], ["Si", 0.1667, 0.3333, 0.3414], ["Si", 0.3333, 0.6667, 0.3414], ["Si", 0.3333, 0.1667, 0.3414], ["Si", 0.5, 0.5, 0.3414], ["Si", 0.6667, 0.8333, 0.3414], ["Si", 0.5, 1.0, 0.3414], ["Si", 0.6667, 0.3333, 0.3414], ["Si", 0.8333, 0.6667, 0.3414], ["Si", 0.8333, 0.1667, 0.3414], ["C", 0.1667, 0.6667, 0.329], ["C", 0.3333, 0.0, 0.329], ["C", 0.1667, 0.1667, 0.329], ["C", 0.3333, 0.5, 0.329], ["C", 0.5, 0.8333, 0.329], ["C", 0.5, 0.3333, 0.329], ["C", 0.6667, 0.6667, 0.329], ["C", 0.8333, 0.0, 0.329], ["C", 0.6667, 0.1667, 0.329], ["C", 0.8333, 0.5, 0.329], ["C", 0.0, 0.8333, 0.329], ["C", 0.0, 0.3333, 0.329], ["H", 0.1667, 0.6667, 0.3079], ["H", 0.3333, 0.0, 0.3079], ["H", 0.1667, 0.1667, 0.3079], ["H", 0.3333, 0.5, 0.3079], ["H", 0.5, 0.8333, 0.3079], ["H", 0.5, 0.3333, 0.3079], ["H", 0.6667, 0.6667, 0.3079], ["H", 0.8333, 0.0, 0.3079], ["H", 0.6667, 0.1667, 0.3079], ["H", 0.8333, 0.5, 0.3079], ["H", 0.0, 0.8333, 0.3079], ["H", 0.0, 0.3333, 0.3079], ["Si", 0.006, 0.5066, 0.9988], ["Si", 0.169, 0.8321, 0.9994], ["Si", 0.9994, 0.9997, 0.9982], ["Si", 0.1634, 0.3359, 0.9985], ["Si", 0.3386, 0.6706, 0.0012], ["Si", 0.3343, 0.1717, 0.9977], ["Si", 0.5003, 0.5023, 0.9998], ["Si", 0.6696, 0.8319, 0.0011], ["Si", 0.5007, 0.0003, 0.0092], ["Si", 0.6671, 0.3365, 0.9986], ["Si", 0.8333, 0.6678, 0.999], ["Si", 0.8305, 0.1635, 0.9995], ["C", 0.1708, 0.6691, 0.0129], ["C", 0.3334, 0.0027, 0.012], ["C", 0.1664, 0.1677, 0.0109], ["C", 0.333, 0.5009, 0.0122], ["C", 0.5044, 0.8349, 0.014], ["C", 0.5007, 0.3346, 0.0117], ["C", 0.6676, 0.6662, 0.013], ["C", 0.8347, 0.0007, 0.0124], ["C", 0.6677, 0.1701, 0.0124], ["C", 0.8352, 0.5012, 0.0113], ["C", 0.0021, 0.8343, 0.0113], ["C", 0.9961, 0.3337, 0.0114], ["Si", 0.1665, 0.6663, 0.0497], ["Si", 0.332, 0.0007, 0.0502], ["Si", 0.1666, 0.1672, 0.0486], ["Si", 0.3327, 0.4993, 0.0494], ["Si", 0.5007, 0.8326, 0.0511], ["Si", 0.5, 0.334, 0.049], ["Si", 0.6673, 0.6663, 0.0497], ["Si", 0.8347, 0.0005, 0.0495], ["Si", 0.6681, 0.1688, 0.0504], ["Si", 0.8336, 0.5005, 0.0489], ["Si", 1.0, 0.8333, 0.0489], ["Si", 0.9996, 0.3334, 0.049], ["C", 0.1667, 0.5, 0.0619], ["C", 0.3333, 0.8333, 0.0619], ["C", 0.1667, 1.0, 0.0619], ["C", 0.3333, 0.3333, 0.0619], ["C", 0.5, 0.6667, 0.0619], ["C", 0.5, 0.1667, 0.0619], ["C", 0.6667, 0.5, 0.0619], ["C", 0.8333, 0.8333, 0.0619], ["C", 0.6667, 1.0, 0.0619], ["C", 0.8333, 0.3333, 0.0619], ["C", 0.0, 0.6667, 0.0619], ["C", 0.0, 0.1667, 0.0619], ["Si", 0.1667, 0.5, 0.0992], ["Si", 0.3333, 0.8333, 0.0992], ["Si", 0.1667, 1.0, 0.0992], ["Si", 0.3333, 0.3333, 0.0992], ["Si", 0.5, 0.6667, 0.0992], ["Si", 0.5, 0.1667, 0.0992], ["Si", 0.6667, 0.5, 0.0992], ["Si", 0.8333, 0.8333, 0.0992], ["Si", 0.6667, 1.0, 0.0992], ["Si", 0.8333, 0.3333, 0.0992], ["Si", 0.0, 0.6667, 0.0992], ["Si", 0.0, 0.1667, 0.0992], ["C", 0.1667, 0.6667, 0.1116], ["C", 0.3333, 0.0, 0.1116], ["C", 0.1667, 0.1667, 0.1116], ["C", 0.3333, 0.5, 0.1116], ["C", 0.5, 0.8333, 0.1116], ["C", 0.5, 0.3333, 0.1116], ["C", 0.6667, 0.6667, 0.1116], ["C", 0.8333, 0.0, 0.1116], ["C", 0.6667, 0.1667, 0.1116], ["C", 0.8333, 0.5, 0.1116], ["C", 0.0, 0.8333, 0.1116], ["C", 0.0, 0.3333, 0.1116], ["Si", 0.1667, 0.6667, 0.1488], ["Si", 0.3333, 0.0, 0.1488], ["Si", 0.1667, 0.1667, 0.1488], ["Si", 0.3333, 0.5, 0.1488], ["Si", 0.5, 0.8333, 0.1488], ["Si", 0.5, 0.3333, 0.1488], ["Si", 0.6667, 0.6667, 0.1488], ["Si", 0.8333, 0.0, 0.1488], ["Si", 0.6667, 0.1667, 0.1488], ["Si", 0.8333, 0.5, 0.1488], ["Si", 0.0, 0.8333, 0.1488], ["Si", 0.0, 0.3333, 0.1488], ["C", 1.0, 0.5, 0.1611], ["C", 0.1667, 0.8333, 0.1611], ["C", 0.0, 0.0, 0.1611], ["C", 0.1667, 0.3333, 0.1611], ["C", 0.3333, 0.6667, 0.1611], ["C", 0.3333, 0.1667, 0.1611], ["C", 0.5, 0.5, 0.1611], ["C", 0.6667, 0.8333, 0.1611], ["C", 0.5, 1.0, 0.1611], ["C", 0.6667, 0.3333, 0.1611], ["C", 0.8333, 0.6667, 0.1611], ["C", 0.8333, 0.1667, 0.1611], ["Si", 1.0, 0.5, 0.1984], ["Si", 0.1667, 0.8333, 0.1984], ["Si", 0.0, 0.0, 0.1984], ["Si", 0.1667, 0.3333, 0.1984], ["Si", 0.3333, 0.6667, 0.1984], ["Si", 0.3333, 0.1667, 0.1984], ["Si", 0.5, 0.5, 0.1984], ["Si", 0.6667, 0.8333, 0.1984], ["Si", 0.5, 1.0, 0.1984], ["Si", 0.6667, 0.3333, 0.1984], ["Si", 0.8333, 0.6667, 0.1984], ["Si", 0.8333, 0.1667, 0.1984], ["C", 0.1667, 0.6667, 0.2108], ["C", 0.3333, 0.0, 0.2108], ["C", 0.1667, 0.1667, 0.2108], ["C", 0.3333, 0.5, 0.2108], ["C", 0.5, 0.8333, 0.2108], ["C", 0.5, 0.3333, 0.2108], ["C", 0.6667, 0.6667, 0.2108], ["C", 0.8333, 0.0, 0.2108], ["C", 0.6667, 0.1667, 0.2108], ["C", 0.8333, 0.5, 0.2108], ["C", 0.0, 0.8333, 0.2108], ["C", 0.0, 0.3333, 0.2108], ["H", 0.1667, 0.6667, 0.2319], ["H", 0.3333, 0.0, 0.2319], ["H", 0.1667, 0.1667, 0.2319], ["H", 0.3333, 0.5, 0.2319], ["H", 0.5, 0.8333, 0.2319], ["H", 0.5, 0.3333, 0.2319], ["H", 0.6667, 0.6667, 0.2319], ["H", 0.8333, 0.0, 0.2319], ["H", 0.6667, 0.1667, 0.2319], ["H", 0.8333, 0.5, 0.2319], ["H", 0.0, 0.8333, 0.2319], ["H", 0.0, 0.3333, 0.2319], ["O", 0.3326, 0.2844, 0.7434], ["Sc", 0.8108, 0.9891, 0.9455], ["Ba", 0.5454, 0.0517, 0.722], ["O", 0.1595, 0.3298, 0.5733], ["O", 0.522, 0.1803, 0.6172], ["O", 0.8355, 0.7003, 0.5725], ["O", 0.0382, 0.3097, 0.753], ["Sc", 0.7876, 0.5954, 0.7874], ["O", 0.873, 0.4603, 0.7807], ["Ba", 0.8485, 0.5003, 0.7179], ["Ba", 0.9998, 0.4479, 0.6606], ["Ba", 0.0103, 0.8169, 0.9302], ["O", 0.8551, 0.6546, 0.8273], ["O", 0.1876, 0.8342, 0.9677], ["Ba", 0.4103, 0.6855, 0.6881], ["Sc", 0.8684, 0.2681, 0.7748], ["O", 0.0391, 0.9845, 0.706], ["O", 0.6205, 0.1178, 0.9021], ["Ba", 0.1591, 0.8364, 0.6863], ["O", 0.7319, 0.279, 0.6927], ["O", 0.801, 0.1426, 0.9675], ["Ba", 0.4367, 0.8317, 0.8869], ["Ba", 0.5055, 0.2297, 0.7914], ["O", 0.636, 0.8649, 0.92], ["Ba", 0.6998, 0.8389, 0.7547], ["O", 0.8244, 0.288, 0.6243], ["O", 0.7484, 0.9623, 0.8581], ["Sc", 0.2174, 0.6758, 0.9447], ["O", 0.5754, 0.4872, 0.8026], ["Ba", 0.1234, 0.2438, 0.7127], ["O", 0.5051, 0.5094, 0.9678], ["O", 0.5505, 0.5281, 0.9185], ["O", 0.5204, 0.015, 0.5733], ["Sc", 0.7276, 0.0575, 0.8252], ["O", 0.1396, 0.5943, 0.7035], ["O", 0.6771, 0.847, 0.5723], ["Ba", 0.6283, 0.671, 0.8376], ["O", 0.82, 0.5166, 0.9163], ["O", 0.9978, 0.5023, 0.5728], ["O", 0.6613, 0.8246, 0.9694], ["O", 0.3394, 0.1682, 0.9659], ["O", 0.2541, 0.8297, 0.918], ["Ba", 0.6697, 0.0612, 0.6582], ["O", 0.6718, 0.1124, 0.7666], ["O", 0.2087, 0.5714, 0.6272], ["O", 0.6493, 0.8976, 0.7044], ["O", 0.4934, 0.4898, 0.5718], ["Sc", 0.4945, 0.3271, 0.5939], ["Sc", 0.5147, 0.6719, 0.9396], ["Ba", 0.5718, 0.3474, 0.6626], ["Ba", 0.9899, 0.9462, 0.8208], ["O", 0.8354, 0.164, 0.572], ["O", 0.9176, 0.2196, 0.8099], ["Ba", 0.865, 0.5754, 0.6089], ["Sc", 0.7933, 0.099, 0.8876], ["Sc", 0.4943, 0.4826, 0.7331], ["Ba", 0.5328, 0.6769, 0.608], ["Sc", 0.6942, 0.1971, 0.5944], ["Ba", 0.4087, 0.8613, 0.7969], ["Ba", 0.4809, 0.049, 0.946], ["Sc", 0.6808, 0.5007, 0.9433], ["O", 0.9036, 0.8108, 0.7785], ["O", 0.8252, 0.6639, 0.9669], ["O", 0.8762, 0.2972, 0.8729], ["O", 0.1478, 0.8336, 0.573], ["O", 0.6665, 0.3298, 0.9663], ["O", 0.98, 0.9885, 0.9661], ["Ba", 0.254, 0.366, 0.7896], ["O", 0.1538, 0.3441, 0.9671], ["O", 0.9329, 0.1134, 0.9158], ["O", 0.5662, 0.0952, 0.829], ["O", 0.3103, 0.8908, 0.7508], ["O", 0.5823, 0.4764, 0.6222], ["O", 0.2259, 0.1153, 0.8007], ["Ba", 0.676, 0.3419, 0.8754], ["O", 0.6922, 0.5598, 0.7481], ["O", 0.4281, 0.6191, 0.7442], ["O", 0.2405, 0.6007, 0.8099], ["Ba", 0.9164, 0.9969, 0.5956], ["O", 0.7602, 0.8964, 0.6355], ["Sc", 0.1596, 0.4972, 0.5915], ["Ba", 0.3263, 0.916, 0.6075], ["Ba", 0.9989, 0.4917, 0.83], ["O", 0.3694, 0.7006, 0.9697], ["O", 0.3259, 0.1652, 0.5734], ["Ba", 0.2744, 0.3158, 0.9309], ["O", 0.6508, 0.8685, 0.8062], ["O", 0.5142, 0.5057, 0.6943], ["O", 0.3271, 0.664, 0.5729], ["O", 0.4054, 0.9271, 0.6703], ["O", 0.6701, 0.3451, 0.5726], ["O", 0.0312, 0.5322, 0.967], ["Ba", 0.1886, 0.6101, 0.7521], ["Ba", 0.9127, 0.3484, 0.9314], ["O", 0.3199, 0.6033, 0.921], ["Ba", 0.1461, 0.9886, 0.7542], ["Ba", 0.803, 0.8058, 0.6791], ["O", 0.9048, 0.6236, 0.6669]]}, "structure_after_r2scan": {"lattice_angstrom": [[9.228, 5.328, 0.0], [-9.228, 5.328, 0.0], [0.0, 0.0, 50.773]], "sites_fractional": [["Si", 0.9981, 0.502, 0.5397], ["Si", 0.1647, 0.8338, 0.5415], ["Si", 0.0008, 0.0004, 0.5308], ["Si", 0.1649, 0.3344, 0.5408], ["Si", 0.3334, 0.6683, 0.5404], ["Si", 0.3327, 0.1641, 0.5412], ["Si", 0.4977, 0.4985, 0.5402], ["Si", 0.665, 0.8327, 0.5405], ["Si", 0.5034, 0.0019, 0.5408], ["Si", 0.6676, 0.337, 0.5395], ["Si", 0.8294, 0.6721, 0.5412], ["Si", 0.8351, 0.1698, 0.5398], ["C", 0.1662, 0.6685, 0.5279], ["C", 0.3334, 0.9992, 0.5285], ["C", 0.1683, 0.1691, 0.5277], ["C", 0.3317, 0.5001, 0.5279], ["C", 0.5001, 0.8345, 0.5279], ["C", 0.4984, 0.3319, 0.5276], ["C", 0.6636, 0.6667, 0.5275], ["C", 0.8328, 0.0009, 0.527], ["C", 0.6683, 0.1695, 0.5275], ["C", 0.8328, 0.5049, 0.528], ["C", 0.9994, 0.8329, 0.5269], ["C", 0.0001, 0.3352, 0.5273], ["Si", 0.1672, 0.6672, 0.4907], ["Si", 0.3339, 0.9996, 0.491], ["Si", 0.1681, 0.1682, 0.4895], ["Si", 0.3328, 0.5004, 0.4907], ["Si", 0.4993, 0.8327, 0.4907], ["Si", 0.5, 0.3326, 0.4906], ["Si", 0.6653, 0.6659, 0.4906], ["Si", 0.8322, 0.9998, 0.4893], ["Si", 0.6668, 0.1676, 0.4905], ["Si", 0.8328, 0.5008, 0.4906], ["Si", 0.9998, 0.8319, 0.4894], ["Si", 0.0002, 0.3343, 0.4904], ["C", 0.1667, 0.5, 0.4779], ["C", 0.3333, 0.8333, 0.4779], ["C", 0.1667, 1.0, 0.4779], ["C", 0.3333, 0.3333, 0.4779], ["C", 0.5, 0.6667, 0.4779], ["C", 0.5, 0.1667, 0.4779], ["C", 0.6667, 0.5, 0.4779], ["C", 0.8333, 0.8333, 0.4779], ["C", 0.6667, 1.0, 0.4779], ["C", 0.8333, 0.3333, 0.4779], ["C", 0.0, 0.6667, 0.4779], ["C", 0.0, 0.1667, 0.4779], ["Si", 0.1667, 0.5, 0.4406], ["Si", 0.3333, 0.8333, 0.4406], ["Si", 0.1667, 1.0, 0.4406], ["Si", 0.3333, 0.3333, 0.4406], ["Si", 0.5, 0.6667, 0.4406], ["Si", 0.5, 0.1667, 0.4406], ["Si", 0.6667, 0.5, 0.4406], ["Si", 0.8333, 0.8333, 0.4406], ["Si", 0.6667, 1.0, 0.4406], ["Si", 0.8333, 0.3333, 0.4406], ["Si", 0.0, 0.6667, 0.4406], ["Si", 0.0, 0.1667, 0.4406], ["C", 0.1667, 0.6667, 0.4281], ["C", 0.3333, 0.0, 0.4281], ["C", 0.1667, 0.1667, 0.4281], ["C", 0.3333, 0.5, 0.4281], ["C", 0.5, 0.8333, 0.4281], ["C", 0.5, 0.3333, 0.4281], ["C", 0.6667, 0.6667, 0.4281], ["C", 0.8333, 0.0, 0.4281], ["C", 0.6667, 0.1667, 0.4281], ["C", 0.8333, 0.5, 0.4281], ["C", 0.0, 0.8333, 0.4281], ["C", 0.0, 0.3333, 0.4281], ["Si", 0.1667, 0.6667, 0.391], ["Si", 0.3333, 0.0, 0.391], ["Si", 0.1667, 0.1667, 0.391], ["Si", 0.3333, 0.5, 0.391], ["Si", 0.5, 0.8333, 0.391], ["Si", 0.5, 0.3333, 0.391], ["Si", 0.6667, 0.6667, 0.391], ["Si", 0.8333, 0.0, 0.391], ["Si", 0.6667, 0.1667, 0.391], ["Si", 0.8333, 0.5, 0.391], ["Si", 0.0, 0.8333, 0.391], ["Si", 0.0, 0.3333, 0.391], ["C", 1.0, 0.5, 0.3787], ["C", 0.1667, 0.8333, 0.3787], ["C", 0.0, 0.0, 0.3787], ["C", 0.1667, 0.3333, 0.3787], ["C", 0.3333, 0.6667, 0.3787], ["C", 0.3333, 0.1667, 0.3787], ["C", 0.5, 0.5, 0.3787], ["C", 0.6667, 0.8333, 0.3787], ["C", 0.5, 1.0, 0.3787], ["C", 0.6667, 0.3333, 0.3787], ["C", 0.8333, 0.6667, 0.3787], ["C", 0.8333, 0.1667, 0.3787], ["Si", 1.0, 0.5, 0.3414], ["Si", 0.1667, 0.8333, 0.3414], ["Si", 0.0, 0.0, 0.3414], ["Si", 0.1667, 0.3333, 0.3414], ["Si", 0.3333, 0.6667, 0.3414], ["Si", 0.3333, 0.1667, 0.3414], ["Si", 0.5, 0.5, 0.3414], ["Si", 0.6667, 0.8333, 0.3414], ["Si", 0.5, 1.0, 0.3414], ["Si", 0.6667, 0.3333, 0.3414], ["Si", 0.8333, 0.6667, 0.3414], ["Si", 0.8333, 0.1667, 0.3414], ["C", 0.1667, 0.6667, 0.329], ["C", 0.3333, 0.0, 0.329], ["C", 0.1667, 0.1667, 0.329], ["C", 0.3333, 0.5, 0.329], ["C", 0.5, 0.8333, 0.329], ["C", 0.5, 0.3333, 0.329], ["C", 0.6667, 0.6667, 0.329], ["C", 0.8333, 0.0, 0.329], ["C", 0.6667, 0.1667, 0.329], ["C", 0.8333, 0.5, 0.329], ["C", 0.0, 0.8333, 0.329], ["C", 0.0, 0.3333, 0.329], ["H", 0.1667, 0.6667, 0.3079], ["H", 0.3333, 0.0, 0.3079], ["H", 0.1667, 0.1667, 0.3079], ["H", 0.3333, 0.5, 0.3079], ["H", 0.5, 0.8333, 0.3079], ["H", 0.5, 0.3333, 0.3079], ["H", 0.6667, 0.6667, 0.3079], ["H", 0.8333, 0.0, 0.3079], ["H", 0.6667, 0.1667, 0.3079], ["H", 0.8333, 0.5, 0.3079], ["H", 0.0, 0.8333, 0.3079], ["H", 0.0, 0.3333, 0.3079], ["Si", 0.0034, 0.5026, 0.9989], ["Si", 0.1672, 0.8291, 0.9992], ["Si", 0.9999, 0.998, 0.9984], ["Si", 0.1628, 0.3337, 0.9984], ["Si", 0.3371, 0.6689, 0.0012], ["Si", 0.334, 0.1691, 0.9976], ["Si", 0.4989, 0.4997, 0.9998], ["Si", 0.668, 0.8293, 0.0015], ["Si", 0.4999, 0.999, 0.0093], ["Si", 0.6661, 0.3347, 0.9983], ["Si", 0.8318, 0.6658, 0.999], ["Si", 0.8298, 0.1619, 0.9998], ["C", 0.169, 0.6664, 0.0128], ["C", 0.3321, 0.0002, 0.0119], ["C", 0.1666, 0.1665, 0.0109], ["C", 0.3323, 0.4995, 0.0122], ["C", 0.503, 0.8336, 0.014], ["C", 0.5, 0.3329, 0.0116], ["C", 0.6665, 0.664, 0.0131], ["C", 0.8341, 0.9989, 0.0124], ["C", 0.6668, 0.1685, 0.0124], ["C", 0.8342, 0.4996, 0.0113], ["C", 0.0012, 0.8323, 0.0113], ["C", 0.9957, 0.3316, 0.0116], ["Si", 0.166, 0.6656, 0.0495], ["Si", 0.3318, 0.0001, 0.0501], ["Si", 0.1668, 0.167, 0.0485], ["Si", 0.3323, 0.499, 0.0492], ["Si", 0.5004, 0.8324, 0.0511], ["Si", 0.4998, 0.3337, 0.0489], ["Si", 0.6671, 0.6657, 0.0496], ["Si", 0.8346, 0.9999, 0.0494], ["Si", 0.6677, 0.1683, 0.0504], ["Si", 0.8332, 0.5, 0.0488], ["Si", 0.9997, 0.8325, 0.0488], ["Si", 0.9993, 0.3328, 0.0489], ["C", 0.1667, 0.5, 0.0619], ["C", 0.3333, 0.8333, 0.0619], ["C", 0.1667, 1.0, 0.0619], ["C", 0.3333, 0.3333, 0.0619], ["C", 0.5, 0.6667, 0.0619], ["C", 0.5, 0.1667, 0.0619], ["C", 0.6667, 0.5, 0.0619], ["C", 0.8333, 0.8333, 0.0619], ["C", 0.6667, 1.0, 0.0619], ["C", 0.8333, 0.3333, 0.0619], ["C", 0.0, 0.6667, 0.0619], ["C", 0.0, 0.1667, 0.0619], ["Si", 0.1667, 0.5, 0.0992], ["Si", 0.3333, 0.8333, 0.0992], ["Si", 0.1667, 1.0, 0.0992], ["Si", 0.3333, 0.3333, 0.0992], ["Si", 0.5, 0.6667, 0.0992], ["Si", 0.5, 0.1667, 0.0992], ["Si", 0.6667, 0.5, 0.0992], ["Si", 0.8333, 0.8333, 0.0992], ["Si", 0.6667, 1.0, 0.0992], ["Si", 0.8333, 0.3333, 0.0992], ["Si", 0.0, 0.6667, 0.0992], ["Si", 0.0, 0.1667, 0.0992], ["C", 0.1667, 0.6667, 0.1116], ["C", 0.3333, 0.0, 0.1116], ["C", 0.1667, 0.1667, 0.1116], ["C", 0.3333, 0.5, 0.1116], ["C", 0.5, 0.8333, 0.1116], ["C", 0.5, 0.3333, 0.1116], ["C", 0.6667, 0.6667, 0.1116], ["C", 0.8333, 0.0, 0.1116], ["C", 0.6667, 0.1667, 0.1116], ["C", 0.8333, 0.5, 0.1116], ["C", 0.0, 0.8333, 0.1116], ["C", 0.0, 0.3333, 0.1116], ["Si", 0.1667, 0.6667, 0.1488], ["Si", 0.3333, 0.0, 0.1488], ["Si", 0.1667, 0.1667, 0.1488], ["Si", 0.3333, 0.5, 0.1488], ["Si", 0.5, 0.8333, 0.1488], ["Si", 0.5, 0.3333, 0.1488], ["Si", 0.6667, 0.6667, 0.1488], ["Si", 0.8333, 0.0, 0.1488], ["Si", 0.6667, 0.1667, 0.1488], ["Si", 0.8333, 0.5, 0.1488], ["Si", 0.0, 0.8333, 0.1488], ["Si", 0.0, 0.3333, 0.1488], ["C", 1.0, 0.5, 0.1611], ["C", 0.1667, 0.8333, 0.1611], ["C", 0.0, 0.0, 0.1611], ["C", 0.1667, 0.3333, 0.1611], ["C", 0.3333, 0.6667, 0.1611], ["C", 0.3333, 0.1667, 0.1611], ["C", 0.5, 0.5, 0.1611], ["C", 0.6667, 0.8333, 0.1611], ["C", 0.5, 1.0, 0.1611], ["C", 0.6667, 0.3333, 0.1611], ["C", 0.8333, 0.6667, 0.1611], ["C", 0.8333, 0.1667, 0.1611], ["Si", 1.0, 0.5, 0.1984], ["Si", 0.1667, 0.8333, 0.1984], ["Si", 0.0, 0.0, 0.1984], ["Si", 0.1667, 0.3333, 0.1984], ["Si", 0.3333, 0.6667, 0.1984], ["Si", 0.3333, 0.1667, 0.1984], ["Si", 0.5, 0.5, 0.1984], ["Si", 0.6667, 0.8333, 0.1984], ["Si", 0.5, 1.0, 0.1984], ["Si", 0.6667, 0.3333, 0.1984], ["Si", 0.8333, 0.6667, 0.1984], ["Si", 0.8333, 0.1667, 0.1984], ["C", 0.1667, 0.6667, 0.2108], ["C", 0.3333, 0.0, 0.2108], ["C", 0.1667, 0.1667, 0.2108], ["C", 0.3333, 0.5, 0.2108], ["C", 0.5, 0.8333, 0.2108], ["C", 0.5, 0.3333, 0.2108], ["C", 0.6667, 0.6667, 0.2108], ["C", 0.8333, 0.0, 0.2108], ["C", 0.6667, 0.1667, 0.2108], ["C", 0.8333, 0.5, 0.2108], ["C", 0.0, 0.8333, 0.2108], ["C", 0.0, 0.3333, 0.2108], ["H", 0.1667, 0.6667, 0.2319], ["H", 0.3333, 0.0, 0.2319], ["H", 0.1667, 0.1667, 0.2319], ["H", 0.3333, 0.5, 0.2319], ["H", 0.5, 0.8333, 0.2319], ["H", 0.5, 0.3333, 0.2319], ["H", 0.6667, 0.6667, 0.2319], ["H", 0.8333, 0.0, 0.2319], ["H", 0.6667, 0.1667, 0.2319], ["H", 0.8333, 0.5, 0.2319], ["H", 0.0, 0.8333, 0.2319], ["H", 0.0, 0.3333, 0.2319], ["O", 0.3643, 0.2575, 0.748], ["Sc", 0.8123, 0.9841, 0.9475], ["Ba", 0.5584, 0.0229, 0.7203], ["O", 0.1581, 0.3293, 0.573], ["O", 0.5203, 0.174, 0.6168], ["O", 0.8343, 0.6972, 0.5725], ["O", 0.0762, 0.3024, 0.7541], ["Sc", 0.811, 0.5844, 0.786], ["O", 0.9174, 0.4609, 0.78], ["Ba", 0.8651, 0.4476, 0.7211], ["Ba", 0.9954, 0.4163, 0.6606], ["Ba", 0.0089, 0.8107, 0.9299], ["O", 0.8751, 0.6459, 0.8246], ["O", 0.1841, 0.8273, 0.9674], ["Ba", 0.425, 0.6529, 0.6901], ["Sc", 0.9027, 0.2608, 0.7749], ["O", 0.0934, 0.9723, 0.7028], ["O", 0.6113, 0.1158, 0.9032], ["Ba", 0.1706, 0.7979, 0.6796], ["O", 0.7402, 0.2394, 0.6903], ["O", 0.8011, 0.1406, 0.9677], ["Ba", 0.4086, 0.7774, 0.886], ["Ba", 0.5331, 0.2197, 0.7851], ["O", 0.6252, 0.8667, 0.921], ["Ba", 0.7005, 0.8193, 0.7563], ["O", 0.8211, 0.2671, 0.6247], ["O", 0.6936, 0.9132, 0.8617], ["Sc", 0.2077, 0.6625, 0.9453], ["O", 0.5965, 0.4812, 0.7983], ["Ba", 0.1777, 0.2354, 0.7129], ["O", 0.5015, 0.5043, 0.9677], ["O", 0.5545, 0.5359, 0.9188], ["O", 0.5206, 0.0122, 0.5727], ["Sc", 0.7545, 0.0725, 0.8318], ["O", 0.1564, 0.5836, 0.7048], ["O", 0.6801, 0.8483, 0.572], ["Ba", 0.6321, 0.6672, 0.8339], ["O", 0.8333, 0.5256, 0.9177], ["O", 0.9964, 0.499, 0.5719], ["O", 0.6581, 0.8194, 0.9697], ["O", 0.3392, 0.1619, 0.9658], ["O", 0.2459, 0.8101, 0.9169], ["Ba", 0.6836, 0.033, 0.6567], ["O", 0.713, 0.146, 0.759], ["O", 0.1711, 0.5768, 0.6257], ["O", 0.6683, 0.8662, 0.7043], ["O", 0.4948, 0.4871, 0.572], ["Sc", 0.4942, 0.3217, 0.5942], ["Sc", 0.5103, 0.6666, 0.9408], ["Ba", 0.5975, 0.3416, 0.6623], ["Ba", 0.9957, 0.9328, 0.8179], ["O", 0.8356, 0.1616, 0.5716], ["O", 0.9405, 0.2078, 0.8107], ["Ba", 0.8734, 0.5745, 0.6088], ["Sc", 0.7536, 0.0482, 0.8915], ["Sc", 0.5111, 0.4533, 0.7343], ["Ba", 0.551, 0.6765, 0.6075], ["Sc", 0.6911, 0.189, 0.594], ["Ba", 0.4208, 0.86, 0.8046], ["Ba", 0.4741, 0.0317, 0.9452], ["Sc", 0.6828, 0.4987, 0.9428], ["O", 0.9143, 0.7981, 0.7757], ["O", 0.8222, 0.662, 0.9668], ["O", 0.8378, 0.2223, 0.8653], ["O", 0.1474, 0.8325, 0.573], ["O", 0.6664, 0.3274, 0.966], ["O", 0.9829, 0.9872, 0.9663], ["Ba", 0.2744, 0.3424, 0.7916], ["O", 0.1525, 0.3405, 0.9671], ["O", 0.9206, 0.0962, 0.9161], ["O", 0.5964, 0.1165, 0.8277], ["O", 0.3545, 0.8808, 0.7574], ["O", 0.5843, 0.4709, 0.6225], ["O", 0.2409, 0.0868, 0.8006], ["Ba", 0.6541, 0.2929, 0.868], ["O", 0.7165, 0.5341, 0.7449], ["O", 0.4454, 0.5922, 0.7436], ["O", 0.2741, 0.5931, 0.8178], ["Ba", 0.9284, 0.9938, 0.5932], ["O", 0.7971, 0.8816, 0.6348], ["Sc", 0.1572, 0.4983, 0.5907], ["Ba", 0.3301, 0.899, 0.6068], ["Ba", 0.0143, 0.4783, 0.8301], ["O", 0.3669, 0.6994, 0.9695], ["O", 0.3259, 0.1649, 0.573], ["Ba", 0.2763, 0.3082, 0.9321], ["O", 0.6793, 0.8861, 0.8069], ["O", 0.4595, 0.4245, 0.696], ["O", 0.3287, 0.6643, 0.573], ["O", 0.4216, 0.8809, 0.6669], ["O", 0.6699, 0.341, 0.5725], ["O", 0.0243, 0.5221, 0.9669], ["Ba", 0.2158, 0.5993, 0.7536], ["Ba", 0.9009, 0.3379, 0.9309], ["O", 0.3081, 0.5829, 0.9221], ["Ba", 0.1704, 0.9609, 0.7538], ["Ba", 0.8415, 0.8024, 0.6804], ["O", 0.8904, 0.5813, 0.6676]]}, "definitions": "The barrier for holes is the channel's valence edge less the insulator's, and that for electrons is the insulator's conduction edge less the channel's. By our own rule, the glass's valence edge passes over one filled level for every 20 anions, which in oxides usually puts it 0.2 to 0.7 eV under the highest, and with nitrogen can put it further. Its conduction edge passes over up to as many empty levels that are spread over fewer than ten atoms.", "run_times": ["r²SCAN and HSE06 on the channel's crystal (8 atoms): 8 s on 16 vCPUs (Intel Xeon).", "melt, quench and vibrations of the glass with PET-MAD, 6 runs (99 atoms): 1,649 to 1,700 s each on 4 vCPUs (AMD EPYC).", "r²SCAN relaxation of the glass in the DFT code, 6 runs (99 atoms): 242 to 866 s each on 16 vCPUs (AMD EPYC).", "levels of the glass in the DFT code, once with HSE06 and twice with dielectric-dependent PBE0, 6 runs (99 atoms): 362 to 1,234 s each on 16 vCPUs (AMD EPYC, Intel Xeon).", "melt and quench of the insulator on the channel with PET-MAD, 10 runs (266 atoms): 662 to 1,592 s each on 16 vCPUs (AMD EPYC, Intel Xeon).", "r²SCAN relaxation of the stack in the DFT code, 10 runs (362 atoms): 300 to 549 s each on 16 vCPUs (AMD EPYC, Intel Xeon)."]}